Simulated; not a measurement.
{"formula": "C2H6OS", "space_group": "P2_1/c", "property": "refractive index and optical absorption", "method": {"name": "r²SCAN+rVV10 by independent particles, moved to HSE06's gap, without excitons, local fields, phonons or spin–orbit coupling", "program": "dft", "known_error": "In our tests on three crystals of molecules or rare-gas atoms the refractive index was 6 to 9% too high, partly because their relaxed cells are denser than the measured ones."}, "notes": ["Local fields, which are strong in a molecule or a molecular ion, would lower the index most along its bonds, and can halve the birefringence, though they hardly changed a carbonate's.", "The onsets rest on HSE06's gap, which is too narrow in such crystals, and leave out excitons, which lower a real edge and so take back much of that error, or reverse it. In our two tests, that gap lay 0.3 and 0.4 eV above the measured edge of absorption.", "The remaining notes are on the crystal's structure and ground state.", "In a crystal of molecules, the gap in r²SCAN+rVV10 was typically 35 to 45% narrower than by G₀W₀ in our tests."], "structure": {"cell": {"a": 5.199, "b": 6.662, "c": 10.977, "beta": 94.75}, "sites": [["C", "4e", 0.1812, 0.069, 0.3728], ["C", "4e", 0.2082, 0.669, 0.4088], ["H", "4e", 0.0026, 0.17, 0.0993], ["H", "4e", 0.0281, 0.5505, 0.1347], ["H", "4e", 0.2354, 0.1972, 0.3187], ["H", "4e", 0.2591, 0.0811, 0.4681], ["H", "4e", 0.2807, 0.5244, 0.3804], ["H", "4e", 0.2841, 0.707, 0.5017], ["O", "4e", 0.394, 0.1305, 0.6684], ["S", "4e", 0.3168, 0.6464, 0.8051]], "relaxed_in": "r²SCAN+rVV10", "starting_structure": "a measured one, of the deuterated compound, from the Crystallography Open Database"}, "values": {"refractive_index_at_long_wavelengths": 1.62, "electronic_permittivity": 2.64, "refractive_index_at_589_nm": 1.64, "refractive_index_at_589_nm_by_polarisation": {"at 19° from c": 1.58, "along b": 1.65, "at 14° from a": 1.69}, "birefringence_at_long_wavelengths": 0.107, "birefringence_at_589_nm": 0.113, "abbe_number": 51, "onset_of_direct_absorption_at_1_per_μm_eV": 6.1, "onset_above_band_gap_eV": 0.42, "onset_of_direct_absorption_at_10_per_μm_eV": 6.31, "direct_absorption_at_589_nm_per_μm": 0, "efficiency_of_an_ideal_solar_cell_0.5_μm_thick_by_direct_absorption_percent": 0.0}, "ground_state": {"method": "r²SCAN+rVV10", "program": "dft", "energy_above_hull_meV_per_atom": 153, "magnetic_order": "none"}, "notes_on_the_results": {"notes": ["Every transition is moved up by 1.12 eV, which makes the least direct gap 5.68 eV, as in HSE06. That is also its band gap.", "The transition across r²SCAN+rVV10's least direct gap, at Γ, is forbidden or nearly so: its Kane energy 2|p|²/m is under 0.01 eV. The first transition at that point whose mean Kane energy is 1 eV or more lies 0.67 eV higher.", "Direct absorption that is under 1 per μm, but can still matter in a thick piece, begins at the least direct gap of 5.68 eV.", "Some polarisation reaches 1 per μm at 5.98 eV, and at 6.18 eV all of them do, a spread of 0.20 eV. The first polarisation lies at 20° from a and the last at 21° from c, 86° apart.", "Up to 13 eV, the mean ε₂, smoothed by 0.1 eV, has peaks of 1.1 at 7.0 eV, 1.6 at 7.7 eV and 2.4 at 9.7 eV."]}, "run_times": {"this_property": ["HSE06 single point with band energies (40 atoms, 18 k-points, bands at 6 k-points): 13 s on 16 vCPUs (AMD EPYC).", "r²SCAN+rVV10 single point with independent-particle optics (40 atoms, 48 k-points, 24-point k-mesh for the optics, 146 bands, k·p interpolation between the k-points): 21 s on 16 vCPUs (AMD EPYC).", "r²SCAN+rVV10 single point with independent-particle optics (40 atoms, 48 k-points, 1 k-point for the optics, 64 empty bands): 14 s on 16 vCPUs (AMD EPYC).", "Together these used 13 vCPU-minutes."]}}